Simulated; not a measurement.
{"formula": "Li5SiP3", "space_group": "Cc", "property": "spin–orbit splittings at the band edges", "method": {"name": "r²SCAN with spin–orbit coupling", "program": "dft", "known_error": "In our tests on 11 semiconductors with no atom heavier than tellurium, r²SCAN's split-off energies were typically 5% under the measured ones (in Carrier and Wei, arXiv:cond-mat/0403409), while its gaps are usually too narrow, and its spin splittings have had only one test against measurement (Sakano et al., arXiv:1205.3005)."}, "notes": ["The bands, and so the gap, were made self-consistent with spin–orbit coupling, with no atom moved.", "Coordinates of k are in the reciprocal axes of the conventional cell.", "The remaining notes are on the crystal's structure and ground state.", "The gap in r²SCAN is typically 20 to 30% too narrow, by our tests."], "values": {"r²SCAN_gap_without_the_coupling_eV": 1.57, "r²SCAN_gap_with_the_coupling_eV": 1.57, "valence_top_at": "near k = (0.02, 0.6, 0)", "conduction_bottom_at": "near k = (0.62, 0.33, 0.1)", "valence_spin_splitting_meV": 1, "conduction_spin_splitting_meV": 1}, "structure": {"cell": {"a": 12.791, "b": 5.922, "c": 8.636, "beta": 109.54}, "sites": [["Li", "4a", 0, 0.2115, 0], ["Li", "4a", 0.154, 0.2377, 0.355], ["Li", "4a", 0.1757, 0.2658, 0.8642], ["Li", "4a", 0.3238, 0.2359, 0.194], ["Li", "4a", 0.3392, 0.2605, 0.6928], ["Si", "4a", 0.4989, 0.1714, 0.0795], ["P", "4a", 0.156, 0.4893, 0.6019], ["P", "4a", 0.3424, 0.0095, 0.9482], ["P", "4a", 0.4985, 0.4593, 0.2326]], "relaxed_in": "r²SCAN", "starting_structure": "a calculated one from the Materials Project"}, "ground_state": {"method": "r²SCAN", "program": "dft", "energy_above_hull_meV_per_atom": 33, "magnetic_order": "none"}, "notes_on_the_results": {"notes": ["Without the coupling, neither edge is a threefold level that lies clear of the other bands, so no split-off energy is given.", "Spins at the valence edge: the band's two branches lie 1.2 meV apart. The edge is a valley away from the k-points at which time reversal makes them meet, so it has no linear coefficient.", "Spins at the conduction edge: the band's two branches lie within 1 meV of each other. The edge is a valley away from the k-points at which time reversal makes them meet, so it has no linear coefficient.", "The remaining notes are on the crystal's structure and ground state.", "The crystal lies 33 meV per atom above another structure of this formula, one from OQMD in space group P2_1/c."]}, "run_times": {"this_property": ["r²SCAN+SOC single point with band energies (18 atoms, 30 k-points, with a search for the band edges over many further k-points): 47 s on 16 vCPUs (Intel Xeon)."]}}